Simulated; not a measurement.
{"formula": "C12H15ClN2O2S", "space_group": "P-1", "property": "effective masses", "method": {"name": "r²SCAN+rVV10 without spin–orbit coupling or phonons, as the bare bands' conductivity masses, averaged over each edge's carriers at 300 K", "program": "The DFT code and BoltzTraP2 26.3.1"}, "notes": ["A carrier's mass is the harmonic mean over directions.", "The distance to the next band is the least at one k-point, among the states within 0.1 eV of the edge.", "A density-of-states mass gives the effective density of states at 300 K, and can lie under the conductivity mass where a band isn't parabolic.", "Coordinates of k are in the reciprocal axes of the conventional cell.", "The remaining notes are on the crystal's structure and ground state.", "In a crystal of molecules, the gap in r²SCAN+rVV10 was typically 35 to 45% narrower than by G₀W₀ in our tests."], "caution": "Some of these results are doubtful; see the notes after them.", "structure": {"cell": {"a": 7.117, "b": 8.579, "c": 11.458, "alpha": 70.01, "beta": 78.21, "gamma": 71.57}, "sites": [["C", "2i", 0.0453, 0.262, 0.2478], ["C", "2i", 0.1339, 0.2387, 0.4551], ["C", "2i", 0.138, 0.158, 0.3673], ["C", "2i", 0.212, 0.14, 0.5668], ["C", "2i", 0.2203, -0.0188, 0.3928], ["C", "2i", 0.2409, 0.7195, 0.0641], ["C", "2i", 0.2387, 0.896, 0.973], ["C", "2i", 0.2929, 0.9633, 0.5944], ["C", "2i", 0.2958, 0.8847, 0.506], ["C", "2i", 0.3771, 0.5668, 0.3413], ["C", "2i", 0.4185, 0.2906, 0.967], ["C", "2i", 0.4638, 0.5064, 0.2265], ["H", "2i", 0.066, 0.3758, 0.4355], ["H", "2i", 0.1238, 0.7258, 0.1418], ["H", "2i", 0.1414, 0.931, 0.9009], ["H", "2i", 0.1353, 0.291, 0.0284], ["H", "2i", 0.1618, 0.4482, 0.8796], ["H", "2i", 0.2009, 0.9941, 0.0207], ["H", "2i", 0.222, 0.6332, 0.0181], ["H", "2i", 0.2199, 0.9215, 0.3236], ["H", "2i", 0.2195, 0.6355, 0.337], ["H", "2i", 0.3519, 0.8893, 0.6828], ["H", "2i", 0.3546, 0.7464, 0.527], ["H", "2i", 0.3895, 0.4154, 0.2213], ["H", "2i", 0.3773, 0.5579, 0.7708], ["H", "2i", 0.3877, 0.4568, 0.4255], ["H", "2i", 0.4577, 0.6511, 0.3491], ["O", "2i", 0.0261, 0.5786, 0.7686], ["O", "2i", 0.0455, 0.1837, 0.1723], ["N", "2i", 0.228, 0.3457, 0.9537], ["N", "2i", 0.4363, 0.6506, 0.1116], ["S", "2i", 0.4944, 0.8762, 0.9003], ["Cl", "2i", 0.2041, 0.2424, 0.6765]], "relaxed_in": "r²SCAN+rVV10", "starting_structure": "a measured one from the Crystallography Open Database"}, "values": {"electron_mass_mₑ": 7.3, "electron_masses_by_direction_mₑ": {"at 7° from a": 4.5, "at 10° from [01−1]": 7.2, "at 9° from [1−1−1]": 19}, "electron_density_of_states_mass_mₑ": 5.0, "effective_density_of_conduction_states_at_300_K_per_cm3": 2.8e+20, "conduction_bottom_at": "zone-boundary point k = (0.5, 0, 0.5)", "distance_to_the_next_conduction_band_eV": 0.17, "hole_mass_mₑ": 16, "hole_masses_by_direction_mₑ": {"at 27° from the normal to the bc plane": 11, "at 11° from [111]": 14, "at 23° from [01−1]": 37}, "hole_density_of_states_mass_mₑ": 15, "effective_density_of_valence_states_at_300_K_per_cm3": 1.4e+21, "valence_top_at": "zone-boundary point k = (0.5, 0, 0)", "distance_to_the_next_valence_band_eV": 0.0}, "ground_state": {"method": "r²SCAN+rVV10", "program": "dft", "energy_above_hull_meV_per_atom": 194, "magnetic_order": "none"}, "notes_on_the_results": {"notes": ["HSE06 puts the valence top at Γ, so the holes' masses may differ from these.", "The remaining notes are on the crystal's structure and ground state.", "Its volume ends 8% smaller than in the measured structure from which it began. The calculation leaves out thermal and zero-point expansion."], "on_the_method": {"known_error": "We have no test on crystals of molecules or on bands as narrow as its electrons' and holes', whose masses depend strongly on the functional, and whose real carriers often hop as small polarons."}}, "run_times": {"this_property": ["r²SCAN+rVV10 single point with band energies, 5 runs (66 atoms, 18 k-points): from 10 s (bands at 27 k-points) to 65 s (bands at 320 k-points) on 16 vCPUs, summing to 3.1 min.", "BoltzTraP2, band interpolation and Boltzmann transport (66 atoms, 11 bands, 327 irreducible k-points): 6 s on 4 vCPUs (AMD EPYC).", "Together these used 51 vCPU-minutes."]}}